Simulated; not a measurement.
{"material": "amorphous Sb₃₃Si₃₂Te₃₅", "family": "selector and phase-change alloys", "design": {"base": "Sb", "second": "Te", "second_percent": 35, "third": "Si", "third_percent": 32, "fourth": null, "fourth_percent": 0}, "nominal_atomic_percent": {"Sb": 33.0, "Si": 32.0, "Te": 35.0}, "method": "One cell of this glass, which learned potentials quenched from the melt and DFT then relaxed. One cell's values scatter about the glass's. The melts were cooled under a load, which was chosen to bring six trial glasses near their measured densities. So fast a quench leaves more disorder than a real glass has, and the composition may really crystallise or unmix. VASP then calculated the cells in r²SCAN+rVV10 at one k-point, without spin. A cell counts as relaxed if no force is over 0.15 eV/Å. A learned potential proposes how the ions follow a strain or a field, and directions in which it slides are pinned. That can leave one cell's modulus a fifth too high. The moduli are Voigt's averages, an upper bound. Neighbours are counted within 0.4 Å of the sum of their covalent radii but not across four-membered rings, and their means are over the atoms. The mean bond length averages each kind of bond's median. The formation energy is from the elements' crystals and molecules, whose runs had their own cutoff and k-meshes, with no correction. The electrons' responses are plain r²SCAN's. The spectrum is of independent electrons on a finer mesh, with the empty bands raised by HSE06's shift. Tauc's line is fitted where α is 100,000 to 400,000 per cm. The index is at 1550 nm, from that spectrum alone. The index leaves out the defects' absorption, below the Tauc gap or under 0.25 eV in r²SCAN. A nearly gapless cell's index can be a fifth from the others'.", "check_against_measurements": {"summary": "Against measurements on chalcogenide films and glasses, this method's mean error, and its root-mean-square error in a change, were: density 3% low and 4% (32 cases, and 1 with no value); Young's modulus 14% low and 20% (32 cases); index 7% high and 11% (18 cases); dielectric constant κ 4% high and 24% (8 cases, and 2 with no value); Tauc gap 22% low and 29% (27 cases). Over amorphous materials of all sorts, they were 1% high and 2% for 50 bond lengths, and 1% high and 13% for 53 coordination numbers. Between like materials the Tauc gap did no better than predicting no change. There were too few cases to judge dielectric constant κ. No formation energy or thermal conductivity was compared.", "properties": {"density": {"bar": "met", "least_change_taken_as_resolved": "10%"}, "Young's modulus": {"bar": "missed, with an error in a change of 20%, against a bar of 13% and 44% for predicting no change", "least_change_taken_as_resolved": "22%"}, "refractive index": {"bar": "missed, with an error in a change of 11%, against a bar of 3.5% and 22% for predicting no change", "least_change_taken_as_resolved": "13%"}, "mean bond length": {"bar": "missed, with an error in a change of 2.7% among films, against a bar of 2% and 22% for predicting no change", "least_change_taken_as_resolved": "4%"}, "mean coordination number": {"bar": "missed, with an error in a change of 13% (15% among films), against a bar of 10% and 69% for predicting no change", "least_change_taken_as_resolved": "17%"}}, "failed": {"Tauc gap, between like materials": "an error in a change of 29%, against a bar of 9% and 24% for predicting no change"}}, "atoms_in_the_cell": {"Sb": 34, "Si": 33, "Te": 36}, "density_g_per_cm3": 4.972, "youngs_modulus_gpa": 34.09, "mean_coordination": 3.029, "mean_bond_length_angstrom": 2.652, "formation_energy_ev_per_atom": 0.088, "bulk_modulus_gpa": 23.252, "shear_modulus_gpa": 13.575, "failures": [], "structure_from_the_learned_potential": {"cubic_cell_side_angstrom": 14.708, "positions_angstrom": {"Sb": [[1.007, 8.937, 5.889], [14.322, 7.025, 7.488], [2.43, 12.6, 2.663], [6.41, 9.889, 11.353], [8.436, 4.701, 3.599], [2.481, 7.829, 11.783], [8.417, 6.864, 9.18], [0.876, 14.252, 0.952], [0.129, 7.074, 1.287], [6.108, 3.374, 12.683], [10.617, 10.609, 10.304], [4.958, 12.155, 9.663], [14.633, 11.326, 13.91], [9.049, 7.53, 3.382], [1.408, 10.549, 11.446], [11.943, 14.162, 5.347], [2.226, 13.69, 13.181], [10.767, 6.781, 6.234], [3.37, 11.506, 5.644], [9.136, 10.623, 14.249], [14.295, 11.364, 7.556], [2.108, 1.873, 12.521], [6.579, 2.361, 6.876], [14.487, 12.893, 4.98], [8.218, 1.29, 9.076], [1.566, 12.992, 9.234], [13.135, 5.392, 5.245], [4.55, 7.322, 6.984], [7.62, 3.834, 10.298], [12.402, 2.788, 12.447], [5.235, 7.284, 10.762], [10.226, 0.06, 11.862], [3.768, 2.437, 0.111], [5.076, 13.986, 6.117]], "Si": [[1.492, 5.061, 2.037], [11.175, 7.39, 1.928], [2.145, 8.791, 1.461], [2.787, 4.814, 0.078], [12.475, 1.691, 8.722], [13.65, 9.11, 4.379], [9.33, 4.851, 14.081], [6.296, 11.169, 2.496], [13.118, 7.166, 3.283], [11.146, 9.497, 0.839], [0.93, 10.759, 1.597], [4.392, 6.472, 14.677], [6.848, 14.238, 4.201], [3.77, 1.597, 10.439], [3.389, 8.514, 14.139], [13.86, 11.077, 3.193], [5.076, 10.093, 4.187], [2.907, 7.395, 4.944], [7.388, 7.584, 1.388], [11.69, 11.268, 2.296], [8.06, 12.561, 3.106], [5.26, 9.95, 13.746], [4.789, 12.723, 1.604], [2.002, 1.662, 1.933], [11.273, 13.337, 1.296], [3.847, 8.419, 3.079], [2.698, 5.232, 4.092], [11.168, 5.34, 0.758], [5.292, 6.808, 2.082], [7.904, 6.669, 13.968], [12.104, 14.465, 10.006], [5.908, 5.995, 12.967], [6.937, 9.777, 0.718]], "Te": [[4.948, 12.531, 13.798], [14.668, 3.099, 2.17], [12.017, 9.419, 6.287], [2.865, 1.336, 4.287], [1.944, 5.713, 8.228], [2.394, 0.93, 8.434], [5.64, 0.331, 2.095], [13.9, 3.282, 10.119], [7.907, 5.069, 6.541], [13.84, 1.197, 6.653], [10.214, 4.49, 11.728], [12.751, 9.222, 13.616], [9.115, 8.326, 12.469], [11.014, 3.813, 2.781], [2.103, 3.619, 5.924], [8.726, 9.637, 8.407], [14.065, 9.363, 10.02], [12.185, 13.552, 13.665], [3.63, 9.84, 8.079], [8.8, 13.662, 0.941], [12.291, 0.432, 2.672], [6.646, 8.705, 5.546], [4.693, 3.767, 9.509], [6.953, 12.643, 7.73], [11.21, 6.436, 8.983], [8.455, 1.277, 4.967], [8.664, 12.533, 11.153], [9.989, 11.372, 4.257], [5.717, 0.11, 10.995], [10.413, 2.77, 7.863], [14.297, 13.803, 11.119], [7.901, 2.975, 0.18], [11.572, 12.595, 8.343], [1.732, 4.976, 12.491], [13.194, 5.161, 13.962], [5.097, 4.631, 3.387]]}}, "structure_relaxed_by_dft": {"cubic_cell_side_angstrom": 14.777, "positions_angstrom": {"Sb": [[1.034, 8.964, 5.851], [14.483, 7.137, 7.63], [2.441, 12.696, 2.728], [6.423, 10.078, 11.462], [8.307, 4.732, 3.623], [2.399, 7.949, 12.007], [8.653, 6.999, 9.482], [1.032, 14.285, 0.83], [0.189, 7.181, 1.173], [6.01, 3.566, 12.638], [10.968, 10.738, 10.57], [4.953, 12.165, 9.71], [0.071, 11.373, 13.838], [9.021, 7.588, 3.4], [1.161, 10.364, 11.125], [12.117, 14.381, 5.356], [2.437, 13.468, 13.199], [10.658, 6.792, 6.228], [3.441, 11.536, 5.657], [9.14, 10.728, 14.351], [14.267, 11.527, 7.599], [2.077, 1.798, 12.695], [6.695, 2.27, 6.873], [14.558, 12.922, 5.052], [8.277, 1.258, 9.173], [1.528, 13.127, 9.184], [12.809, 5.316, 4.773], [4.605, 7.302, 6.975], [7.625, 3.845, 10.299], [12.434, 2.819, 12.675], [5.085, 7.536, 10.842], [10.431, 0.075, 11.956], [3.848, 2.419, 0.127], [5.185, 13.904, 6.345]], "Si": [[1.506, 5.128, 1.948], [11.121, 7.538, 1.855], [2.146, 8.928, 1.546], [2.85, 4.843, 0.028], [12.579, 1.675, 8.815], [13.706, 9.082, 4.374], [9.296, 4.892, 14.124], [6.359, 11.218, 2.512], [13.121, 7.284, 3.066], [11.165, 9.639, 0.793], [0.917, 10.896, 1.621], [4.356, 6.606, 14.697], [6.897, 14.174, 4.368], [3.716, 1.585, 10.548], [3.365, 8.713, 14.283], [13.897, 11.095, 3.229], [5.165, 10.116, 4.198], [2.91, 7.394, 4.945], [7.382, 7.627, 1.379], [11.741, 11.342, 2.315], [8.125, 12.595, 3.167], [5.292, 10.072, 13.862], [4.816, 12.789, 1.713], [2.021, 1.687, 1.894], [11.351, 13.464, 1.391], [3.878, 8.47, 3.122], [2.649, 5.251, 4.045], [11.134, 5.49, 0.706], [5.266, 6.857, 2.043], [7.916, 6.765, 14.007], [12.283, 14.498, 10.071], [5.894, 6.196, 12.985], [6.977, 9.835, 0.736]], "Te": [[5.126, 12.669, 13.973], [14.737, 3.163, 1.828], [12.075, 9.351, 6.293], [2.602, 1.324, 4.318], [2.017, 5.787, 8.339], [2.318, 1.028, 8.499], [5.672, 0.314, 2.322], [13.891, 3.301, 10.3], [8.003, 4.902, 6.477], [13.959, 1.36, 6.707], [10.25, 4.494, 11.783], [12.803, 9.316, 13.667], [9.129, 8.464, 12.546], [11.057, 3.943, 2.867], [1.962, 3.725, 5.922], [9.116, 9.642, 8.7], [13.876, 8.711, 10.013], [12.272, 13.5, 13.805], [3.637, 9.833, 8.041], [8.91, 14.071, 1.253], [12.684, 0.424, 2.657], [6.705, 8.793, 5.648], [4.66, 3.798, 9.663], [7.055, 12.445, 7.83], [11.304, 6.152, 8.853], [8.529, 1.187, 4.992], [8.921, 12.654, 11.096], [10.055, 11.371, 4.273], [5.711, 0.07, 10.953], [10.479, 2.609, 7.887], [14.412, 13.795, 11.2], [7.862, 2.997, 0.06], [11.66, 12.633, 8.387], [1.696, 4.747, 12.556], [13.161, 5.297, 13.986], [5.05, 4.627, 3.291]]}}, "run_times": ["melt and quench on a learned NEP in LAMMPS, and an anneal on PET-MAD-S 1.6, 6 runs (97 to 103 atoms): 1,516 to 1,677 s each on 4 vCPUs (AMD EPYC).", "r²SCAN+rVV10 relaxation in VASP, 6 runs (97 to 103 atoms): 578 to 1,904 s each on 16 vCPUs (AMD EPYC, Intel Xeon).", "r²SCAN response to a field in VASP, with no result, 2 runs: 68 to 94 s each on 16 vCPUs (AMD EPYC).", "r²SCAN+rVV10 elastic constants in VASP, 6 runs (97 to 103 atoms): 521 to 2,144 s each on 16 vCPUs (AMD EPYC, Intel Xeon).", "HSE06 levels in VASP, 4 runs (97 to 103 atoms): 124 to 329 s each on 16 vCPUs (AMD EPYC, Intel Xeon).", "r²SCAN optical spectrum in VASP, 4 runs (97 to 103 atoms): 427 to 682 s each on 16 vCPUs (AMD EPYC, Intel Xeon).", "r²SCAN response to a field in VASP, 2 runs (97 to 103 atoms): 2,170 to 3,694 s each on 16 vCPUs (AMD EPYC).", "r²SCAN+rVV10 force constants in VASP, 2 runs (97 to 103 atoms): 425 to 762 s each on 16 vCPUs (AMD EPYC, Intel Xeon)."]}